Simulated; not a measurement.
{"formula": "HfTi2Pd4As4", "space_group": "Pm", "property": "Bader charges", "method": {"name": "r²SCAN, with Bader's analysis of the density", "program": "our DFT code", "known_error": "In our tests on over 100 crystals, our DFT code's and VASP's mean charges of an element differed by 0.01 e in the median, and by about 0.3 e at most, in perchlorates, where our DFT code's match a calculation with all the electrons."}, "notes": ["Sites are numbered by element in the order of the structure's list, and are given only where an element's atoms differ by 0.05 e or more.", "A Bader charge is not an oxidation state: in a salt it's usually smaller, and in an alloy it also counts how the atoms share the space.", "Our own script averages the atoms' charges, and gives any maximum of the density on a bond between two like atoms of a non-metal or metalloid to those atoms.", "Electrons between the atoms, as in an electride, count as an atom's unless the density has a maximum there.", "The values leave out spin–orbit coupling."], "values": {"mean_charges_e": {"Hf": 1.74, "Ti": 1.48, "Pd": -0.43, "As": -0.75}, "charges_of_unlike_sites_e": {"Ti1": 1.45, "Ti2": 1.51, "Pd1": -0.36, "Pd2": -0.35, "Pd3": -0.48, "Pd4": -0.53, "As1": -0.69, "As2": -0.55, "As3": -0.83, "As4": -0.93}, "mean_basin_volumes_Å3": {"Hf": 13.6, "Ti": 10.7, "Pd": 18.0, "As": 20.5}}, "structure": {"cell": {"a": 6.491, "b": 3.841, "c": 7.583, "beta": 90.75}, "sites": [["Hf", "1a", 0, 0, 0], ["Ti", "1a", 0.4943, 0, 0.1326], ["Ti", "1b", 0.5772, 0.5, 0.506], ["Pd", "1a", 0.4081, 0, 0.7551], ["Pd", "1a", 0.8972, 0, 0.3785], ["Pd", "1b", 0.1885, 0.5, 0.2594], ["Pd", "1b", 0.6798, 0.5, 0.8796], ["As", "1a", 0.3098, 0, 0.4403], ["As", "1a", 0.812, 0, 0.6899], ["As", "1b", 0.2784, 0.5, 0.9382], ["As", "1b", 0.7697, 0.5, 0.1984]], "relaxed_in": "r²SCAN", "starting_structure": "a calculated one from the Open Quantum Materials Database"}, "ground_state": {"method": "r²SCAN", "program": "our DFT code", "energy_above_hull_meV_per_atom": 35, "magnetic_order": "none"}, "run_times": {"this_property": ["Our DFT code, r²SCAN single point with Bader charges (11 atoms, 480 k-points): 32 s on 16 vCPUs (AMD EPYC)."]}}